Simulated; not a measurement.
{"formula": "C6H6", "space_group": "Pbca", "property": "band gap under pressure", "method": {"name": "r²SCAN+rVV10, from cells of slightly less and more volume with the shape and atoms relaxed, at 0 K", "program": "dft", "known_error": "In our tests of r²SCAN on nine mostly stiff crystals without moments, the gap's dE/d ln V was on average 1.0 eV from the measured one and its dE/dP 7 meV per GPa, though a soft crystal's error per GPa can be many times that."}, "notes": ["The remaining notes are on the crystal's structure and ground state.", "In a crystal of molecules, the gap in r²SCAN+rVV10 was typically 35 to 45% narrower than by G₀W₀ in our tests."], "caution": "The crystal's structure or ground state is in some doubt; see the notes after the results.", "values": {"gap_slope_with_pressure_meV_per_GPa": null, "gap_slope_with_log_volume_eV": null, "least_direct_gap_slope_with_log_volume_eV": null, "hydrostatic_bulk_modulus_GPa": null}, "structure": {"cell": {"a": 6.575, "b": 7.322, "c": 9.195}, "sites": [["C", "8c", 0.0082, 0.0619, 0.1431], ["C", "8c", 0.1258, 0.6425, 0.455], ["C", "8c", 0.1341, 0.58, 0.5978], ["H", "8c", 0.015, 0.1094, 0.2547], ["H", "8c", 0.2233, 0.7544, 0.4215], ["H", "8c", 0.2398, 0.6418, 0.6737]], "relaxed_in": "r²SCAN+rVV10", "starting_structure": "a measured one from the Crystallography Open Database"}, "ground_state": {"method": "r²SCAN+rVV10", "program": "dft", "energy_above_hull_meV_per_atom": 139, "band_gap_eV": 4.61, "magnetic_order": "none"}, "notes_on_the_results": {"notes": ["Under pressure the cell's shape doesn't follow smoothly, so the numbers that follow may be far off, and don't count as results. With 2% less and more volume (steps of 0.02 in ln V), and the shape and atoms relaxed, the pressure changes by +0.21 and −0.18 GPa, which is a bulk modulus of 9.7 GPa. Each 1% of volume changes a by 0.34%, b by 0.33% and c by 0.33%. The r²SCAN+rVV10 gap changes by −35 meV when squeezed and by +34 meV when stretched, so dE/d ln V is 1.70 eV and dE/dP is −176.2 meV per GPa. The least direct gap changes by −19 meV when squeezed and by +19 meV when stretched, so its dE/d ln V is 0.96 eV and its dE/dP is −98.9 meV per GPa.", "The remaining notes are on the crystal's structure and ground state.", "Its volume ends 10% smaller than in the measured structure from which it began. The calculation leaves out thermal and zero-point expansion.", "Another structure of this formula, one from the Materials Project in space group P-3m1, whose strongest bonds, judged by their lengths, form layers, lies 100 meV per atom below the crystal."]}, "run_times": {"this_property": ["r²SCAN+rVV10 relaxation in a fixed cell, 8 runs (48 atoms, 96 k-points): from 7 s (1 step) to 38 s (4 steps) on 16 vCPUs, summing to 2.6 min.", "r²SCAN+rVV10 single point with band energies, 3 runs (48 atoms, 24 k-points, bands at 29 k-points): 10 to 15 s each on 16 vCPUs (Intel Xeon), summing to 38 s.", "Together these used 51 vCPU-minutes."]}}